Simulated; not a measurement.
{"formula": "La2TiRh4Si3", "space_group": "P-4m2", "property": "optical response and colour of a metal", "method": {"name": "r²SCAN", "program": "dft", "known_error": "In our tests on 21 metals, its reflectance near 633 nm missed the measured one by 4 percentage points in the median, but by 19 to 28 in copper, TiN and AuAl₂, and in an earlier test by 38 in VN."}, "notes": ["The spectrum is that of independent particles, without local fields or spin–orbit coupling. The free electrons' damping isn't calculated, but taken as 0.1 eV. The transitions between bands are smeared by 0.1 eV, and their lifetimes, which would smooth peaks and dips, are left out.", "A reflectance is a flat surface's at normal incidence, and the colour is that of its mirror reflection in daylight. They and ε are means over polarisations. The film is free-standing and has that mean ε, and the sunlight is AM1.5G. The sphere is far smaller than the wavelength, and a value for a range is a mean over photon energy. The dip is the lowest clear local minimum from 390 to 750 nm, and its place is only rough.", "r²SCAN misplaces the f levels of La, so the transitions from or to them are unreliable.", "The lowest plasmon is taken as the first energy at which ε₁ rises through zero with an ε₂ under 2, or under 5 if that zero is sharp. The strongest peak of energy loss can lie far higher. Over 8 eV ε₁ often grazes zero, so the plasmon can be many eV wide, and another zero could have counted. Its energy hasn't been tested against measurement."], "structure": {"cell": {"a": 4.146, "c": 10.414}, "sites": [["La", "2g", 0, 0.5, 0.253], ["Ti", "1a", 0, 0, 0], ["Rh", "1c", 0.5, 0.5, 0.5], ["Rh", "1d", 0, 0, 0.5], ["Rh", "2g", 0, 0.5, 0.8621], ["Si", "1b", 0.5, 0.5, 0], ["Si", "2g", 0, 0.5, 0.6205]], "relaxed_in": "r²SCAN", "starting_structure": "a guess, made by putting other elements into another crystal's structure, and relaxing or resizing it with learned potentials"}, "values": {"unscreened_plasma_energy_of_free_electrons_eV": 2.96, "least_unscreened_plasma_energy_over_polarisations_eV": 1.83, "polarisation_of_plasmon_and_onset": "across c", "lowest_plasmon_eV": 15.49, "interband_onset_eV": null, "reflectance_percent": {"450 nm": 46, "550 nm": 51, "633 nm": 45, "650 nm": 46}, "permittivity_at_633_nm": {"ε1": 7.3, "ε2": 16}, "dip_in_reflectance": {"wavelength_nm": 630, "reflectance_percent": 45}, "interband_ε2": {"0.5 eV": 51, "0.75 eV": 46, "1 eV": 33, "1.25 eV": 28, "1.5 eV": 17, "2 eV": 16, "3 eV": 16, "5 eV": 9.0}, "colour_CIELAB": {"L*": 75, "a*": -3, "b*": 1, "C*": 4}, "sunlight_absorbed_by_an_opaque_piece_percent": 47, "daylight_through_a_10_nm_film_percent": 24, "width_of_hyperbolic_range_eV": 0.0, "absorption_of_a_small_sphere_in_water_um2_per_um3": {"400 to 700 nm": 13, "700 to 1350 nm": 6.0}, "mean_interband_ε2_from_800_to_2500_nm": 34}, "ground_state": {"method": "r²SCAN", "program": "dft", "energy_above_hull_meV_per_atom": 0, "magnetic_order": "none"}, "notes_on_the_results": {"notes": ["The free electrons' plasma energy is 2.96 eV (3.4 across c and 1.8 along c). The plasmon is given for light polarised across c, where the crystal conducts best. That polarisation's ε₁ first rises through zero at 0.85 eV, but with an ε₂ of 32 that is too damped to count as a plasmon. The lowest zero that is sharp, or has little loss, is the plasmon at 15.49 eV.", "Up to 8 eV, the mean ε₂ of the transitions between bands has a local peak of 20 at 2.2 eV. For light polarised across c, the ε₂ of the transitions between bands is already over 1 at 0.3 eV, the lowest energy that is looked at, so no onset is given. A clear window, in which it stays under 1 just above the plasmon, is looked for only where the plasmon lies under 5 eV.", "At 633 nm, depending on the polarisation, it reflects 46% across c and 43% along c, a contrast of 4 points by the unrounded values.", "The absorption of a small sphere of it in water has no strong, clear peak between 0.5 and 5 eV, but rises to 55 μm² per μm³ by 5 eV. The sphere's plasmon needs ε₁ near −3.5 and a small ε₂.", "From 3.74 eV to 4.88 eV, ε₁ is negative for one polarisation and positive for another, and that is the widest of several such stretches. But to count as hyperbolic it has to be larger in size than ε₂ in both, and no such range is 0.05 eV wide. Within that stretch it comes nearest at 4.02 eV, where ε is −1.6 + 10i across c and 1.6 + 9.9i along c."]}, "run_times": {"this_property": ["r²SCAN single point with independent-particle optics (10 atoms, 384 k-points, 102 empty bands): 37 min on 4 vCPUs (AMD EPYC)."]}}